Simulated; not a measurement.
{"formula": "Ba2YInS5", "space_group": "Cmc2_1", "property": "surface energy and band edges", "of": {"face": "(0 2 1)", "terminations": ["half a plane of S, with S at 0.61 Å beneath it as cut", "half a plane of S, with S at 0.29 Å beneath it as cut"]}, "method": {"name": "r²SCAN+rVV10 on a slab", "program": "dft"}, "notes": ["The cut leaves half of one plane on each side, and a face that ends in a whole plane can have very different values.", "The cut breaks 10.8 Ba–S (3.19 to 3.69 Å), 3.1 In–S (2.60 Å) and 3.1 Y–S (2.93 Å) bonds per nm², for the two new faces together.", "The slab's two sides differ, so its energy and stress are their means, and any pair of numbers is in the order of the terminations.", "The slab is bare and stoichiometric. A learned potential (PET-OMat) chose its cut.", "The remaining notes are on the crystal's structure and ground state.", "The gap in r²SCAN+rVV10 is typically 20 to 30% too narrow, by our tests."], "caution": "Some of these results are doubtful; see the notes after them.", "values": {"mean_surface_energy_J_per_m2": null, "ionisation_energy_eV": null, "electron_affinity_eV": null}, "structure": {"cell": {"a": 4.12, "b": 17.97, "c": 12.887}, "sites": [["Ba", "4a", 0, 0.115, 0], ["Ba", "4a", 0, 0.1343, 0.3705], ["Y", "4a", 0, 0.2121, 0.6645], ["In", "4a", 0, 0.4518, 0.2411], ["S", "4a", 0, 0.0508, 0.6323], ["S", "4a", 0, 0.2893, 0.0269], ["S", "4a", 0, 0.3154, 0.3087], ["S", "4a", 0, 0.3581, 0.6821], ["S", "4a", 0, 0.4944, 0.9116]], "relaxed_in": "r²SCAN+rVV10", "starting_structure": "a calculated one from the Alexandria database", "slab": {"atoms": 54, "thickness_A": 22.1, "surface_cell": {"a": 4.12, "b": 15.84, "gamma": 82.5}}}, "ground_state": {"method": "r²SCAN+rVV10", "program": "dft", "energy_above_hull_meV_per_atom": 5, "magnetic_order": "none"}, "notes_on_the_results": {"notes": ["As cut, the slab has an electric field inside, from a polar cut or from charge that passes between its sides, and it wasn't relaxed. Another termination of this face needn't have one. Such a field tilts a slab's levels, and makes its energy depend on its thickness. So its figures are unreliable, and none is given as a value."], "on_the_method": {"known_error": "None applies, since it gives no value."}}, "run_times": {"this_property": ["The learned potential PET-OMat, first guess at the structure, which DFT may not use (18 atoms): 14 s on 4 vCPUs (AMD EPYC).", "The learned potential PET-OMat, screening and relaxations of candidate slabs, 4 runs (at most 128 atoms): from 36 s (1 face) to 6.2 min (14 faces) on 16 vCPUs, summing to 9.6 min.", "r²SCAN+rVV10 relaxation in a fixed cell, 4 runs (cell with vacuum): from 38 s (36 atoms, 8 k-points, 6 steps) to 3.4 min (162 atoms, 2 k-points, 7 steps) on 16 vCPUs (Intel Xeon), summing to 7.8 min.", "r²SCAN+rVV10 single point, 11 runs: from 34 s (108 atoms, 1 k-point, cell with vacuum) to 3.8 min (54 atoms, 56 k-points, cell with vacuum) on 16 vCPUs (Intel Xeon), summing to 20 min.", "r²SCAN+rVV10 single point, 5 runs: from 27 s (18 atoms, 30 k-points) to 47 s (36 atoms, 3 k-points, cell with vacuum) on 4 vCPUs (Intel Xeon), summing to 3.2 min.", "r²SCAN+rVV10 single point with band energies, 2 runs (cell with vacuum): 2.4 min (54 atoms, 10 k-points, bands at 21 k-points) and 8.8 min (162 atoms, 4 k-points, bands at 12 k-points) on 16 vCPUs (Intel Xeon).", "r²SCAN+rVV10 single point with band energies, 2 runs (18 atoms, 20 k-points, bands at 1 k-point): 18 to 20 s each on 4 vCPUs (Intel Xeon).", "HSE06 single point, 3 runs: from 35 s (18 atoms, 20 k-points) to 4.1 min (108 atoms, 1 k-point, cell with vacuum) on 16 vCPUs (Intel Xeon), summing to 6.2 min.", "Together these used 15 vCPU-hours.", "These runs were for 4 cuts of its faces together."]}}